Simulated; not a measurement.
{"material": "amorphous SiO₂/largely crystalline HfO₂ with an oxide layer of 50% Dy and 50% Ra, at 3.6×10¹⁴ cations/cm²", "family": "thinner and thicker dipole layers between amorphous silica and largely crystalline hafnia", "design": {"dopant": "Ra", "codopant": "Dy", "share": 50, "cations": 4}, "added_cations_1e14_per_cm2": {"Dy": 1.81, "Ra": 1.81}, "method": "Learned potentials made this structure. NEP89 quenched the two films, and PET-MAD relaxed them, and then, with every mass set to 25 u, melted the middle of the stack at 5000 K, held it at 3200 K for 4.5 ps, cooled it to 1400 K in 9 ps and then to 100 K, and relaxed it. r²SCAN in our DFT code at 500 eV (PAW, Γ point, dipole correction) then relaxed it for up to 12 steps, towards 0.12 eV/Å. Atoms tagged 0 stayed where the potentials put them, and those tagged 2 moved as one body. The undoped stacks' and crystalline oxides' values were calculated beforehand in our DFT code, with the same PAW files. A threshold shift is the vacuum step of a blank, which is the same stack with a layer of HfO₂, less this stack's. The learned potential is poor for open 4f shells, so it melted Y in place of Dy, and only the DFT relaxation tells the two apart. There Dy is trivalent, with its 4f electrons held in the core, so their levels are left out of the gap. The blank's layer has as many cations as this one. What HSE06 adds to the blank is taken from a blank with eight. No cell was tested for whether bonds still join the silica to the hafnia.", "check_against_measurements": "At this dose the method failed its check. With La, Al and Y, mean shifts from the blank were 0.165 V off, where predicting no shift gives 0.166, though the three came out in the measured order. From the stack with no layer, which wasn't the check's zero, they were 0.05 V off. The measured values were interpolated or scaled from other doses, and the other elements and quantities are unchecked at this one. Measured with Dy alone, in other stacks: about −0.25 V from a 1 nm cap, of which an unknown share reached the interface (Van Elshocht et al., Journal of Vacuum Science and Technology B 27, 209, 2009). No measured shift was compared for Ra.", "limits": "There is no silicon channel, gate metal or fixed charge, and the layer was put at the interface by hand. The potentials have no explicit long-range electrostatics. PET-MAD's energies favour large dipoles more than r²SCAN's do, so it probably exaggerates differences between layers. The slab's free faces can set its gap. The melt's height is fixed by an assumed volume for each oxide, which the added thickness mostly repeats.", "note": "This is one small glass. Its step scatters from glass to glass by 0.6 to 1.2 V, depending on the layer, so only the mean of many is a prediction. A state's shares are as our DFT code divides it among the atoms, and another division would give other shares.", "caution": "Some of these results are doubtful; see the notes after them.", "zero_of_the_shifts": "The blank only adds HfO₂ to HfO₂, which should shift nothing, yet its vacuum step lies 0.21 ± 0.05 V from that of the stack with no layer, for an unknown cause. So the zero of these shifts is unsure by about that much, and those from the blank were mostly more negative than the measured ones.", "threshold_shift_of_all_cells_V": {"mean": -0.518, "standard_error": 0.079, "cells": 128, "mean_from_the_stack_with_no_layer": -0.305}, "r2SCAN": {"vacuum_step_hafnia_less_silica_eV": -0.943, "slab_gap_eV": 4.356, "highest_filled_state_shares": {"Si": 0.0, "O": 0.94, "Hf": 0.06, "Dy": 0.0, "Ra": 0.0}, "lowest_empty_state_shares": {"Si": 0.0, "O": 0.39, "Hf": 0.6, "Dy": 0.0, "Ra": 0.0}, "threshold_shift_V": -0.992, "largest_force_left_eV_per_angstrom": 0.087, "dopants": {"Dy": {"effective_coordination_number": 4.41, "oxygen_bond_angstrom": 2.221, "share_of_its_oxygens_on_Si": 0.38, "share_of_its_oxygens_on_Hf": 0.75}, "Ra": {"effective_coordination_number": 7.72, "oxygen_bond_angstrom": 2.947, "share_of_its_oxygens_on_Si": 0.28, "share_of_its_oxygens_on_Hf": 0.72}}, "Si_O_Si_bridges": 46, "oxygens_on_one_Si": 5, "O_O_bonds": 0}, "structure_from_the_learned_potentials": {"cell_angstrom": [10.5, 10.5, 28.0], "elements": "Si O O O O Si Si O O O Si O Si O O Si Si O Si Si O O O O O O O Si O O Si O O O O O O O Si O Si Si O O Si O Si O O O O Si O O O O Si O O O Si O O Si O O Si O O Si Si Si O Hf Hf O O O O O O O O Hf O Hf O O O O O Hf O Hf O Hf O O O O O Hf Hf O O Hf Hf O O O O O Hf Hf O O O O Hf Hf O O O O Hf Hf O O O O Hf Hf O O Hf Hf O Hf Hf O O O Hf O Dy Ra O Dy O O Ra O O", "tags": "000001011011011100101010101100101100001101100101011011011110000110100100221222121111112221212121122121112212111222111122122112111222222112212211111111111", "positions_angstrom": [[2.89, 8.423, 5.892], [7.888, 6.806, 6.24], [8.286, 2.009, 7.219], [9.665, 8.575, 5.744], [4.387, 8.602, 5.317], [9.304, 1.883, 12.342], [6.776, 9.222, 8.774], [4.224, 3.496, 9.905], [2.27, 4.242, 11.24], [8.072, 8.752, 7.91], [1.339, 0.141, 12.772], [0.005, 5.332, 10.744], [1.938, 3.24, 6.959], [7.26, 0.051, 9.56], [0.809, 4.747, 13.393], [9.035, 5.592, 10.077], [1.843, 8.073, 8.433], [3.144, 2.26, 6.48], [8.262, 7.285, 12.262], [1.388, 6.0, 6.434], [5.985, 1.985, 10.714], [4.971, 0.527, 5.727], [2.449, 9.377, 12.368], [1.742, 9.541, 5.535], [8.016, 4.505, 10.784], [8.966, 5.626, 8.429], [8.573, 7.036, 10.676], [7.694, 4.396, 12.401], [0.643, 9.047, 7.892], [0.4, 2.81, 6.655], [0.526, 1.327, 10.208], [2.182, 4.626, 6.196], [4.232, 7.752, 11.627], [8.656, 3.202, 13.057], [7.006, 9.18, 5.482], [5.868, 2.868, 6.171], [1.496, 6.551, 7.966], [10.315, 5.756, 6.137], [2.621, 8.04, 11.52], [6.144, 8.222, 9.876], [8.16, 8.385, 6.316], [6.802, 0.608, 10.998], [10.3, 1.06, 13.319], [10.125, 0.452, 6.264], [8.85, 5.644, 6.805], [2.103, 1.797, 10.258], [0.329, 9.528, 6.354], [2.172, 8.23, 9.974], [4.987, 1.571, 8.231], [8.047, 0.921, 11.938], [1.845, 6.737, 12.069], [9.874, 1.693, 7.236], [0.621, 0.054, 11.208], [5.76, 10.064, 11.695], [2.157, 7.042, 5.457], [6.682, 7.722, 12.432], [5.661, 8.444, 11.409], [10.09, 2.396, 11.017], [9.227, 8.458, 12.763], [5.635, 9.435, 7.647], [4.702, 1.822, 6.638], [6.578, 3.609, 8.533], [3.113, 8.473, 7.509], [1.159, 5.268, 11.906], [1.044, 9.759, 14.245], [1.97, 3.516, 8.544], [2.617, 3.305, 9.977], [10.328, 1.296, 8.721], [8.047, 4.34, 6.341], [5.491, 2.68, 9.318], [7.188, 3.207, 7.063], [5.518, 9.542, 6.034], [3.351, 2.245, 20.855], [10.35, 0.775, 22.248], [1.356, 7.612, 17.233], [6.846, 2.245, 20.86], [5.096, 4.732, 22.625], [5.102, 7.174, 22.676], [5.095, 9.5, 18.97], [5.102, 9.982, 22.622], [8.639, 4.001, 18.784], [8.692, 7.805, 15.234], [10.061, 6.601, 17.746], [3.162, 10.091, 18.457], [2.522, 1.216, 13.265], [0.059, 4.745, 18.462], [10.348, 4.773, 20.668], [10.345, 7.496, 20.863], [10.356, 10.024, 20.664], [6.958, 9.166, 16.916], [1.603, 9.979, 22.619], [4.807, 2.555, 16.817], [3.348, 4.774, 20.67], [3.345, 4.789, 18.594], [10.349, 2.248, 20.862], [8.523, 7.767, 17.185], [1.532, 8.759, 19.017], [3.349, 7.494, 20.866], [8.597, 4.732, 22.624], [4.948, 5.933, 18.392], [6.853, 7.492, 20.857], [10.384, 10.312, 18.589], [1.828, 4.689, 15.165], [3.544, 4.335, 14.176], [1.603, 1.921, 22.672], [3.352, 0.775, 22.247], [6.3, 10.492, 15.488], [8.595, 7.177, 22.683], [8.117, 0.222, 14.793], [6.349, 1.16, 17.204], [0.37, 4.108, 16.535], [3.355, 10.019, 20.665], [6.849, 6.026, 22.252], [8.597, 3.362, 21.15], [5.022, 3.322, 18.886], [3.288, 3.924, 16.743], [8.769, 0.909, 18.308], [1.606, 3.614, 19.097], [6.848, 0.777, 22.251], [8.598, 8.612, 21.148], [1.525, 0.805, 18.504], [1.596, 4.729, 22.624], [8.603, 9.985, 22.616], [1.865, 6.085, 18.424], [6.633, 4.814, 18.43], [1.598, 8.61, 21.148], [10.333, 9.152, 16.827], [8.553, 8.857, 19.01], [5.131, 1.686, 14.849], [5.097, 1.926, 22.678], [5.098, 3.364, 21.15], [5.102, 8.61, 21.149], [1.593, 7.171, 22.678], [6.849, 10.022, 20.667], [10.344, 6.025, 22.254], [6.992, 10.289, 18.595], [4.994, 9.234, 14.753], [1.6, 3.363, 21.148], [3.346, 6.024, 22.255], [8.253, 5.822, 13.026], [8.597, 1.925, 22.677], [6.85, 4.77, 20.669], [9.568, 9.379, 14.489], [6.356, 3.873, 16.633], [3.124, 10.263, 15.036], [8.675, 2.747, 16.014], [6.189, 4.075, 12.822], [4.357, 2.818, 13.066], [2.017, 6.546, 15.63], [2.872, 8.896, 16.818], [5.336, 6.488, 15.176], [3.701, 0.849, 16.931], [7.334, 6.239, 17.272]]}, "structure_after_r2SCAN": {"cell_angstrom": [10.5, 10.5, 28.0], "elements": "Si O O O O Si Si O O O Si O Si O O Si Si O Si Si O O O O O O O Si O O Si O O O O O O O Si O Si Si O O Si O Si O O O O Si O O O O Si O O O Si O O Si O O Si O O Si Si Si O Hf Hf O O O O O O O O Hf O Hf O O O O O Hf O Hf O Hf O O O O O Hf Hf O O Hf Hf O O O O O Hf Hf O O O O Hf Hf O O O O Hf Hf O O O O Hf Hf O O Hf Hf O Hf Hf O O O Hf O Dy Ra O Dy O O Ra O O", "tags": "000001011011011100101010101100101100001101100101011011011110000110100100221222121111112221212121122121112212111222111122122112111222222112212211111111111", "positions_angstrom": [[2.89, 8.423, 5.892], [7.888, 6.806, 6.24], [8.286, 2.009, 7.219], [9.665, 8.575, 5.744], [4.387, 8.602, 5.317], [9.238, 1.939, 12.309], [6.776, 9.222, 8.774], [4.208, 3.484, 9.906], [2.263, 4.248, 11.217], [8.072, 8.752, 7.91], [1.218, 0.164, 12.717], [0.016, 5.371, 10.639], [1.938, 3.24, 6.959], [7.235, 0.074, 9.518], [0.664, 4.735, 13.255], [9.013, 5.614, 10.062], [1.843, 8.073, 8.433], [3.144, 2.26, 6.48], [8.242, 7.311, 12.242], [1.388, 6.0, 6.434], [5.984, 2.009, 10.697], [4.971, 0.527, 5.727], [2.385, 9.412, 12.336], [1.742, 9.541, 5.535], [8.001, 4.513, 10.747], [8.966, 5.626, 8.429], [8.532, 7.046, 10.65], [7.611, 4.437, 12.348], [0.643, 9.047, 7.892], [0.4, 2.81, 6.655], [0.491, 1.348, 10.209], [2.182, 4.626, 6.196], [4.205, 7.792, 11.608], [8.522, 3.217, 13.014], [7.006, 9.18, 5.482], [5.868, 2.868, 6.171], [1.496, 6.551, 7.966], [10.315, 5.756, 6.137], [2.593, 8.068, 11.514], [6.132, 8.227, 9.864], [8.16, 8.385, 6.316], [6.784, 0.624, 10.958], [10.198, 1.096, 13.295], [10.125, 0.452, 6.264], [8.85, 5.644, 6.805], [2.076, 1.792, 10.252], [0.329, 9.528, 6.354], [2.158, 8.248, 9.965], [4.987, 1.571, 8.231], [8.051, 0.927, 11.852], [1.849, 6.733, 12.036], [9.874, 1.693, 7.236], [0.524, 0.054, 11.167], [5.738, 10.092, 11.651], [2.157, 7.042, 5.457], [6.664, 7.759, 12.411], [5.638, 8.471, 11.393], [10.08, 2.444, 11.011], [9.244, 8.476, 12.673], [5.635, 9.435, 7.647], [4.702, 1.822, 6.638], [6.578, 3.609, 8.533], [3.113, 8.473, 7.509], [1.127, 5.289, 11.83], [0.91, 9.767, 14.148], [1.97, 3.516, 8.544], [2.601, 3.294, 9.972], [10.328, 1.296, 8.721], [8.047, 4.34, 6.341], [5.485, 2.689, 9.311], [7.188, 3.207, 7.063], [5.518, 9.542, 6.034], [3.027, 2.369, 20.63], [10.026, 0.898, 22.024], [1.092, 7.695, 17.006], [6.522, 2.368, 20.635], [4.772, 4.856, 22.4], [4.778, 7.297, 22.451], [4.78, 9.586, 18.764], [4.778, 10.105, 22.397], [8.338, 4.109, 18.576], [8.316, 7.94, 15.014], [9.784, 6.713, 17.495], [2.854, 10.191, 18.235], [2.367, 1.281, 13.156], [-0.238, 4.871, 18.242], [10.024, 4.896, 20.443], [10.021, 7.62, 20.638], [10.032, 10.147, 20.439], [6.668, 9.254, 16.722], [1.279, 10.102, 22.394], [4.558, 2.635, 16.577], [3.024, 4.897, 20.445], [3.048, 4.869, 18.375], [10.025, 2.371, 20.637], [8.216, 7.848, 16.964], [1.208, 8.86, 18.794], [3.025, 7.617, 20.641], [8.273, 4.856, 22.399], [4.649, 6.004, 18.182], [6.529, 7.615, 20.632], [10.078, 10.38, 18.368], [1.629, 4.736, 15.049], [3.391, 4.394, 14.056], [1.279, 2.044, 22.447], [3.028, 0.898, 22.022], [6.112, 10.55, 15.258], [8.271, 7.3, 22.458], [7.929, 0.31, 14.598], [6.07, 1.24, 16.98], [0.114, 4.213, 16.35], [3.031, 10.142, 20.44], [6.525, 6.15, 22.027], [8.273, 3.486, 20.926], [4.722, 3.405, 18.664], [2.984, 3.957, 16.559], [8.469, 0.977, 18.105], [1.292, 3.729, 18.882], [6.524, 0.9, 22.026], [8.274, 8.736, 20.923], [1.19, 0.893, 18.24], [1.272, 4.852, 22.399], [8.279, 10.109, 22.391], [1.588, 6.194, 18.216], [6.327, 4.9, 18.198], [1.274, 8.733, 20.923], [10.036, 9.241, 16.558], [8.249, 8.943, 18.791], [4.896, 1.72, 14.647], [4.773, 2.049, 22.453], [4.774, 3.488, 20.925], [4.778, 8.734, 20.924], [1.269, 7.294, 22.453], [6.525, 10.146, 20.442], [10.02, 6.148, 22.029], [6.682, 10.38, 18.373], [4.841, 9.282, 14.523], [1.276, 3.486, 20.923], [3.022, 6.148, 22.03], [8.207, 5.84, 12.981], [8.273, 2.048, 22.452], [6.526, 4.893, 20.444], [9.404, 9.478, 14.396], [6.074, 3.967, 16.401], [2.994, 10.313, 14.867], [8.45, 2.742, 15.942], [6.078, 4.183, 12.723], [4.194, 2.925, 12.908], [1.744, 6.608, 15.434], [2.597, 8.991, 16.624], [5.272, 6.48, 14.856], [3.431, 0.947, 16.755], [7.034, 6.342, 17.076]]}, "notes_on_the_results": {"known_limit": "Where our DFT code holds a lanthanide's 4f shell in the core, it uses pslibrary's PAW files with an added f projector. That projector was set by agreement with VASP, so a repeat in VASP isn't wholly independent. "}, "run_times": ["melt and quench of 2 cells with the learned potential PET-MAD, 64 runs (153 atoms): 2,595 to 5,361 s each on 4 vCPUs (AMD EPYC, Intel Xeon).", "r²SCAN relaxation in our DFT code, 128 runs (153 atoms): 208 to 2,687 s each on 16 vCPUs (AMD EPYC, Intel Xeon).", "HSE06 single point in our DFT code, 4 runs (153 atoms): 413 to 945 s each on 16 vCPUs (AMD EPYC, Intel Xeon)."]}